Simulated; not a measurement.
{"material": "amorphous Nd₀.₆Sc₀.₄O₁.₂₉N₀.₁₄ on monolayer WSe₂", "family": "amorphous insulators on monolayer channels", "design": {"channel": "WSe2", "host": "Nd", "guest": "Sc", "share": 0.4, "nitrogen": 0.1}, "what": "one cell of amorphous Nd₀.₆Sc₀.₄O₁.₂₉N₀.₁₄", "formula": "Nd24Sc16N6O51", "method": "Quenched from the melt with the learned potential PET-MAD, which also gave the vibrations, and relaxed with its cell in r²SCAN (our DFT code). The gap with vibrations is from one snapshot, so its difference from the gap at rest is noisy. A gap is at Γ. It passes over one filled level for every 20 anions, and up to as many empty ones that are spread over fewer than ten atoms. The optical permittivity is from r²SCAN in VASP.", "check_against_measurements": {"summary": "This method failed its check, against 20 barriers for holes by photoemission on MoS₂ and WS₂ of one or more layers. A change of insulator was 1.31 eV off (root mean square), where 0.5 was allowed and predicting no change gives 1.28. The values were 1.0 eV off, and the worst, one each of TiO₂ and ZnO, 2.5 eV. Three changes of channel on silica were 0.95 eV off, against 0.57. Six conduction edges by internal photoemission were from 0.4 eV too low to 1.4 eV too high. These figures are from before hydrogen was tethered to the anions in the melt. The channel's gap, which the barrier for electrons subtracts, is unchecked, as are the density, the permittivity and the bonds.", "properties": {}}, "known_limit": "Where our DFT code holds a lanthanide's 4f shell in the core, it uses pslibrary's PAW files with an added f projector. That projector was set by agreement with VASP, so a repeat in VASP isn't wholly independent.", "caveats": ["The learned potential treated Nd as La. DFT has Nd with its 4f shell in the core, so the edges leave out any 4f levels.", "By our own rule, a cell is partly crystallised if its cations' strongest Bragg peak is over half a perfect crystal's. Glassy ones have 0.15 to 0.4 of it, and some lie between.", "The hybrid's gaps of these glasses can miss those of real films by about 2 eV either way. Silica's is 9.9 eV against a measured 8.9 (Afanas'ev and Stesmans, 2000)."], "quench_ps": 14.1, "partly_crystallised": false, "density_g_cm3": 5.634, "optical_permittivity_zz": 4.481, "gap_ev": {"r2scan": 2.653, "hse06": 3.486, "dielectric_dependent_pbe0": 4.012, "dielectric_dependent_pbe0_with_vibrations": 4.001}, "cations": {"Nd": {"anions_around": 6.542, "median_bond_angstrom": 2.437}, "Sc": {"anions_around": 5.375, "median_bond_angstrom": 2.1}}, "largest_force_left_ev_angstrom": 0.052, "structure_from_learned_potential": {"lattice_angstrom": [[11.571, 0.0, 0.0], [0.0, 11.571, 0.0], [0.0, 0.0, 11.571]], "sites_fractional": [["O", 0.7444, 0.6258, 0.6492], ["Nd", 0.4763, 0.9523, 0.518], ["Nd", 0.5111, 0.1545, 0.8179], ["Nd", 0.667, 0.7952, 0.72], ["O", 0.1631, 0.9262, 0.8434], ["O", 0.4698, 0.7678, 0.6351], ["O", 0.4605, 0.3818, 0.4111], ["Nd", 0.6939, 0.7862, 0.3547], ["O", 0.2956, 0.6507, 0.8812], ["Sc", 0.683, 0.5008, 0.7653], ["O", 0.6005, 0.1235, 0.0022], ["Sc", 0.782, 0.2557, 0.739], ["Nd", 0.3925, 0.4677, 0.8167], ["O", 0.0839, 0.0154, 0.4145], ["O", 0.5938, 0.4315, 0.6209], ["O", 0.1307, 0.1807, 0.8978], ["O", 0.8437, 0.6539, 0.11], ["Sc", 0.7422, 0.0616, 0.5619], ["O", 0.1037, 0.363, 0.5931], ["O", 0.6942, 0.8448, 0.9456], ["O", 0.9109, 0.0183, 0.6115], ["Nd", 0.3039, 0.2855, 0.5591], ["O", 0.7096, 0.3504, 0.3679], ["Nd", 0.9772, 0.2021, 0.0561], ["O", 0.0045, 0.5808, 0.8906], ["Sc", 0.3273, 0.4363, 0.2821], ["Nd", 0.2233, 0.1401, 0.2872], ["N", 0.6785, 0.8899, 0.5406], ["O", 0.9058, 0.7985, 0.3491], ["Sc", 0.2476, 0.0909, 0.7886], ["O", 0.4751, 0.8329, 0.3525], ["O", 0.5838, 0.1314, 0.4909], ["Sc", 0.4893, 0.9122, 0.2], ["N", 0.799, 0.2582, 0.5646], ["Sc", 0.8655, 0.5099, 0.0092], ["Nd", 0.0592, 0.355, 0.7863], ["Sc", 0.6227, 0.3181, 0.0031], ["O", 0.2047, 0.3474, 0.3746], ["N", 0.8194, 0.1196, 0.142], ["Nd", 0.8205, 0.4779, 0.5105], ["O", 0.5801, 0.6912, 0.2046], ["O", 0.1706, 0.5312, 0.2277], ["O", 0.2136, 0.4162, 0.905], ["Nd", 0.957, 0.8307, 0.5488], ["Nd", 0.6142, 0.4747, 0.2485], ["Nd", 0.2198, 0.919, 0.035], ["Nd", 0.1712, 0.5738, 0.018], ["O", 0.9014, 0.7994, 0.7512], ["O", 0.2924, 0.2742, 0.1456], ["Nd", 0.9779, 0.1902, 0.4937], ["O", 0.1592, 0.8249, 0.5761], ["O", 0.4125, 0.0601, 0.2167], ["O", 0.6946, 0.4694, 0.0535], ["O", 0.0237, 0.2185, 0.2783], ["O", 0.3159, 0.5124, 0.6246], ["Sc", 0.1948, 0.9972, 0.5476], ["Nd", 0.6177, 0.6696, 0.0058], ["Sc", 0.9068, 0.6149, 0.7445], ["N", 0.9887, 0.4133, 0.0907], ["O", 0.57, 0.2848, 0.1736], ["O", 0.8306, 0.0684, 0.3959], ["O", 0.6699, 0.5933, 0.4124], ["O", 0.6942, 0.0984, 0.7326], ["Nd", 0.1518, 0.5359, 0.4996], ["Sc", 0.6099, 0.3038, 0.4998], ["Nd", 0.286, 0.782, 0.7313], ["Sc", 0.059, 0.3879, 0.257], ["O", 0.1277, 0.1144, 0.6536], ["O", 0.347, 0.0877, 0.9542], ["O", 0.9744, 0.4897, 0.3714], ["O", 0.1153, 0.041, 0.1433], ["N", 0.4539, 0.3128, 0.9588], ["O", 0.9147, 0.2183, 0.8416], ["O", 0.3392, 0.9794, 0.6794], ["O", 0.6602, 0.941, 0.1939], ["O", 0.4195, 0.528, 0.1675], ["Nd", 0.6862, 0.1527, 0.281], ["Nd", 0.9914, 0.6548, 0.2404], ["Nd", 0.9087, 0.7816, 0.9586], ["Sc", 0.2755, 0.2654, 0.9635], ["O", 0.7785, 0.6153, 0.8805], ["O", 0.8592, 0.4383, 0.7321], ["O", 0.9888, 0.6182, 0.5885], ["O", 0.901, 0.9777, 0.9754], ["N", 0.336, 0.2463, 0.7511], ["O", 0.3121, 0.0962, 0.467], ["Nd", 0.9478, 0.9923, 0.2567], ["Nd", 0.9789, 0.0276, 0.7957], ["O", 0.5515, 0.5971, 0.8246], ["Nd", 0.4866, 0.5841, 0.5301], ["Sc", 0.449, 0.1831, 0.098], ["Sc", 0.4079, 0.6827, 0.244], ["Sc", 0.7289, 0.0069, 0.0362], ["O", 0.3424, 0.5936, 0.3833], ["O", 0.0785, 0.7612, 0.0865], ["O", 0.6572, 0.3329, 0.8311], ["O", 0.3707, 0.8078, 0.1252]]}, "structure_after_r2scan": {"lattice_angstrom": [[11.435, 0.145, 0.017], [0.145, 11.172, 0.141], [0.017, 0.141, 11.726]], "sites_fractional": [["O", 0.7392, 0.6298, 0.6498], ["Nd", 0.4797, 0.9538, 0.515], ["Nd", 0.5164, 0.1546, 0.8266], ["Nd", 0.6745, 0.8063, 0.7204], ["O", 0.1613, 0.9143, 0.832], ["O", 0.4849, 0.7748, 0.6388], ["O", 0.436, 0.3861, 0.449], ["Nd", 0.6987, 0.7888, 0.3549], ["O", 0.2998, 0.6517, 0.901], ["Sc", 0.68, 0.5045, 0.768], ["O", 0.5947, 0.1183, 0.0116], ["Sc", 0.7834, 0.2551, 0.7395], ["Nd", 0.3906, 0.4689, 0.8177], ["O", 0.0738, 0.9942, 0.4185], ["O", 0.5897, 0.4398, 0.6293], ["O", 0.1297, 0.1668, 0.8832], ["O", 0.8423, 0.6521, 0.1042], ["Sc", 0.743, 0.0676, 0.5594], ["O", 0.1201, 0.3832, 0.593], ["O", 0.6963, 0.8514, 0.9444], ["O", 0.9155, 0.0268, 0.6113], ["Nd", 0.2911, 0.2662, 0.5535], ["O", 0.6912, 0.3485, 0.3719], ["Nd", 0.9867, 0.1965, 0.052], ["O", 0.0045, 0.5792, 0.8858], ["Sc", 0.3233, 0.4509, 0.3137], ["Nd", 0.2239, 0.1234, 0.2807], ["N", 0.6968, 0.8882, 0.5341], ["O", 0.9062, 0.7988, 0.3439], ["Sc", 0.2551, 0.0771, 0.779], ["O", 0.4833, 0.8353, 0.3558], ["O", 0.5808, 0.134, 0.4919], ["Sc", 0.5039, 0.9152, 0.1971], ["N", 0.8026, 0.2664, 0.5658], ["Sc", 0.8691, 0.5056, 0.0054], ["Nd", 0.0603, 0.3502, 0.7773], ["Sc", 0.6282, 0.3131, 0.0077], ["O", 0.21, 0.3195, 0.3612], ["N", 0.814, 0.1414, 0.1347], ["Nd", 0.8186, 0.481, 0.5109], ["O", 0.5769, 0.7089, 0.1931], ["O", 0.1706, 0.5307, 0.2302], ["O", 0.2094, 0.4098, 0.8923], ["Nd", 0.9462, 0.8389, 0.5394], ["Nd", 0.6234, 0.4838, 0.2402], ["Nd", 0.2116, 0.905, 0.0255], ["Nd", 0.1653, 0.5585, 0.0182], ["O", 0.8978, 0.8074, 0.7494], ["O", 0.2731, 0.2398, 0.1211], ["Nd", 0.9781, 0.1873, 0.4881], ["O", 0.1572, 0.7963, 0.5774], ["O", 0.4471, 0.0735, 0.237], ["O", 0.6973, 0.47, 0.0515], ["O", 0.0247, 0.2044, 0.2789], ["O", 0.312, 0.5718, 0.6482], ["Sc", 0.1925, 0.9785, 0.5458], ["Nd", 0.622, 0.6736, 0.0002], ["Sc", 0.9046, 0.6184, 0.7397], ["N", 0.9973, 0.4117, 0.0902], ["O", 0.565, 0.297, 0.1737], ["O", 0.8283, 0.0788, 0.3966], ["O", 0.6602, 0.5949, 0.4101], ["O", 0.6925, 0.0925, 0.7302], ["Nd", 0.159, 0.5776, 0.5232], ["Sc", 0.5981, 0.3107, 0.5072], ["Nd", 0.2959, 0.7673, 0.7336], ["Sc", 0.0609, 0.3809, 0.2596], ["O", 0.1332, 0.1179, 0.6393], ["O", 0.351, 0.0654, 0.9357], ["O", 0.9611, 0.4846, 0.3624], ["O", 0.1114, 0.0262, 0.1429], ["N", 0.4519, 0.3128, 0.9591], ["O", 0.9143, 0.2162, 0.8449], ["O", 0.3357, 0.9657, 0.6653], ["O", 0.6801, 0.9431, 0.2022], ["O", 0.4285, 0.5255, 0.2011], ["Nd", 0.6742, 0.1551, 0.2812], ["Nd", 0.9882, 0.6507, 0.2345], ["Nd", 0.9085, 0.7783, 0.9527], ["Sc", 0.2749, 0.2504, 0.9474], ["O", 0.7782, 0.6198, 0.8764], ["O", 0.8615, 0.4375, 0.7321], ["O", 0.9708, 0.6254, 0.5785], ["O", 0.9108, 0.9793, 0.977], ["N", 0.3431, 0.2399, 0.7447], ["O", 0.3079, 0.0762, 0.4585], ["Nd", 0.9421, 0.9986, 0.2584], ["Nd", 0.9838, 0.025, 0.7936], ["O", 0.5467, 0.5999, 0.833], ["Nd", 0.4902, 0.5973, 0.5358], ["Sc", 0.4454, 0.1928, 0.1037], ["Sc", 0.4074, 0.6952, 0.2535], ["Sc", 0.7375, 0.0123, 0.0396], ["O", 0.3304, 0.6124, 0.3969], ["O", 0.0781, 0.7488, 0.0752], ["O", 0.6579, 0.3299, 0.8364], ["O", 0.3607, 0.8281, 0.1421]]}, "run_times": ["r²SCAN and HSE06 on the channel in our DFT code, 2 runs (3 to 12 atoms): 24 to 45 s each on 16 vCPUs (AMD EPYC, Intel Xeon).", "melt, quench and vibrations of the glass with PET-MAD, 6 runs (97 atoms): 1,267 to 1,972 s each on 4 vCPUs (AMD EPYC, Intel Xeon).", "r²SCAN relaxation of the glass in our DFT code, 6 runs (97 atoms): 132 to 431 s each on 16 vCPUs (AMD EPYC, Intel Xeon).", "levels of the glass in our DFT code, once with HSE06 and twice with dielectric-dependent PBE0, 6 runs (97 atoms): 214 to 606 s each on 16 vCPUs (AMD EPYC, Intel Xeon).", "melt and quench of the film with PET-MAD, 16 runs (133 atoms): 885 to 2,456 s each on 4 vCPUs (AMD EPYC, Intel Xeon).", "relaxation of the sheet on the film with PET-MAD and D3, 16 runs (169 atoms): 259 to 741 s each on 4 vCPUs (AMD EPYC, Intel Xeon).", "r²SCAN+rVV10 relaxation of the stack in our DFT code, 15 runs (169 atoms): 97 to 375 s each on 16 vCPUs (AMD EPYC, Intel Xeon).", "r²SCAN+rVV10 relaxation of the stack in our DFT code, with no result as it stopped with an error, 2 runs: 35 to 36 s each on 16 vCPUs (AMD EPYC)."]}